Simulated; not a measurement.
{"formula": "VMo2O6", "space_group": "P4_2/mnm", "property": "band gap", "method": {"name": "HSE06, without phonons or spin–orbit coupling", "program": "dft", "known_error": "In our tests HSE06 and r²SCAN disagreed on which magnets are half-metals, as on Co₂MnSi and Co₂FeSi, and we have no test of one spin's gap against measurement."}, "notes": ["HSE06 exaggerates a metal's splitting of the spins, and can make a half-metal of one that really has no such gap, or no moments.", "The calculation keeps the crystal's symmetry, so it could miss a gap that needs orbitals or charges to order, or atoms to pair.", "Spin–orbit coupling, which is left out, can open a gap in a partly filled 4d or 5d shell.", "An atomic sphere holds only a third to three quarters of a 4d or 5d ion's spin.", "The remaining notes are on the crystal's structure and ground state.", "r²SCAN+U can choose the wrong magnetic order, or give one to a crystal that really has none.", "A U can give moments to a compound with one d electron that really has none, as it does the metal SrVO₃, and VO₂, whose ions really pair."], "caution": "The crystal's structure or ground state is in some doubt; see the notes after the results.", "values": {"band_gap_eV": 0.0, "gap_of_one_spin_eV": 4.04, "sizes_of_the_largest_moments_within_atomic_spheres_μB": {"V": 1.15, "Mo": 1.07}}, "structure": {"cell": {"a": 4.587, "c": 9.382}, "sites": [["V", "2a", 0, 0, 0], ["Mo", "4e", 0, 0, 0.333], ["O", "4f", 0.2933, 0.2933, 0], ["O", "8j", 0.3047, 0.3047, 0.3365]], "relaxed_in": "r²SCAN+U (U = 1 eV on V and 2.7 eV on Mo)", "starting_structure": "a calculated one from the Alexandria database"}, "ground_state": {"method": "r²SCAN+U", "program": "dft", "energy_above_hull_meV_per_atom": 11, "band_gap_eV": 0.0, "magnetic_order": "ferromagnetic"}, "notes_on_the_results": {"notes": ["The valence and conduction bands overlap, by at least 0.06 eV.", "It is a half-metal in HSE06: the minority spin has a gap of 4.04 eV, with the Fermi level about 2.8 eV above the gap's lower edge.", "In r²SCAN+U it is a half-metal too.", "The remaining notes are on the crystal's structure and ground state.", "The gap depends on the magnetic order: on the k-points of the final runs in r²SCAN+U, an order with opposed spins at +17.0 meV per V or Mo atom has a gap of about 0.4 eV, where the given order has none.", "The crystal comes out as a metal with its U, which suits insulators: a U favours moments, and an order of charges or orbitals that would open a gap can be missed.", "A U works against bonds between atoms of Mo or W, and favours moments in their place: in our tests with r²SCAN, it removed the pairs of MoO₂'s measured structure, and took the real La₂Mo₂O₇ from 9 to 67 meV per atom above the hull. Here such atoms have moments and lie near enough to bond, so those moments, the structure and any gap may be false, and the crystal may seem more stable than it is."]}, "run_times": {"this_property": ["HSE06 single point with band energies, 2 runs (18 atoms, 72 k-points, bands at 13 k-points, spin-polarised): 7.9 to 9.5 min each on 16 vCPUs (AMD EPYC).", "PBEsol+U single point, 4 runs (18 atoms, 16 k-points, spin-polarised): 5 to 8 s each on 4 vCPUs, summing to 28 s.", "PBEsol+U search for the lowest filling of the orbitals (18 atoms, 16 k-points, spin-polarised, light settings): 9.2 min on 4 vCPUs (AMD EPYC 7R43).", "Together these used 5.3 vCPU-hours."]}}